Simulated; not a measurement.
{"formula": "YbAu4", "space_group": "I4/m", "property": "altermagnetism and spin splitting", "method": {"name": "r²SCAN", "program": "dft", "known_error": "Its classing of a given order agreed with a second analysis for all 137 antiferromagnets in our tests, so it is as sure as the calculated order and structure."}, "notes": ["The values leave out spin–orbit coupling.", "The remaining notes are on the crystal's structure and ground state.", "r²SCAN binds trivalent Yb too weakly, by about 0.6 eV for each Yb atom beyond its usual error, and divalent YbCl₂ by 0.4, in our tests against measurement. It also puts Yb's filled 4f levels too high, which narrows the gap of a compound of divalent Yb or closes it."], "caution": "The crystal's structure or ground state is in some doubt; see the notes after the results.", "values": {"is_altermagnet": false, "largest_spin_moment_within_a_sphere_μB": 0.35}, "structure": {"cell": {"a": 6.684, "c": 4.267}, "sites": [["Yb", "2a", 0, 0, 0], ["Au", "8h", 0.1981, 0.4064, 0]], "relaxed_in": "r²SCAN", "starting_structure": "a measured one from the Crystallography Open Database"}, "ground_state": {"method": "r²SCAN", "program": "dft", "energy_above_hull_meV_per_atom": 1, "magnetic_order": "antiferromagnetic"}, "notes_on_the_results": {"notes": ["In the calculated order, spins are opposed in all of the Yb–Yb pairs at 4.27 Å and in half at 5.19 Å. The real crystal's pattern can be another.", "It isn't an altermagnet, since a translation takes one spin's atoms to the other's, which makes the two spins' bands the same at every k-point. None of the orders that were searched is one.", "The remaining notes are on the crystal's structure and ground state.", "Its volume ends 5% larger than in the measured structure from which it began, which is beyond the usual error.", "DFT often gives a metal weak moments that the real one lacks, so this one's may not be real.", "Spin–orbit coupling takes the ground state's density of states at the Fermi level from 0.95 to 1.65 per eV per atom. So large a change may come from a sharp peak, and is then unreliable.", "Spin–orbit coupling takes the ground state's largest spin moment from 0.34 to 0.21 μB."]}}